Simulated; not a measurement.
{"formula": "Ba2PtIn", "space_group": "Amm2", "property": "Bader charges", "method": {"name": "r²SCAN, with Bader's analysis of the density", "program": "our DFT code", "known_error": "In our tests on over 100 crystals, our DFT code's and VASP's mean charges of an element differed by 0.01 e in the median, and by about 0.3 e at most, in perchlorates, where our DFT code's match a calculation with all the electrons."}, "notes": ["A Bader charge is not an oxidation state: in a salt it's usually smaller, and in an alloy it also counts how the atoms share the space.", "Our own script averages the atoms' charges, and gives any maximum of the density on a bond between two like atoms of a non-metal or metalloid to those atoms.", "Electrons between the atoms, as in an electride, count as an atom's unless the density has a maximum there.", "The values leave out spin–orbit coupling."], "structure": {"cell": {"a": 4.568, "b": 5.207, "c": 11.865}, "sites": [["Ba", "2a", 0, 0, 0], ["Ba", "2b", 0.5, 0, 0.295], ["Pt", "2a", 0, 0, 0.7245], ["In", "2b", 0.5, 0, 0.6014]], "relaxed_in": "r²SCAN", "starting_structure": "a calculated one from the Alexandria database"}, "values": {"mean_charges_e": {"Ba": 1.13, "Pt": -1.62, "In": -0.64}, "mean_basin_volumes_Å3": {"Ba": 32.3, "Pt": 39.5, "In": 37.0}}, "ground_state": {"method": "r²SCAN", "program": "our DFT code", "energy_above_hull_meV_per_atom": 90, "magnetic_order": "none"}, "run_times": {"this_property": ["Our DFT code, r²SCAN single point with Bader charges (4 atoms, 1,600 k-points): 28 s on 4 vCPUs (Intel Xeon)."]}}